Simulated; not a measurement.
{"series": "Ions by the loss of Cl from HfMeClₙ, in the gas", "what_changes": "the number of Cl ligands, n", "about": "These values are gathered from the members' own records, and the series may have further members that aren't given here. A pair of members is compared in the methods that have both. The methods disagree on it if two put it in opposite orders, each by more than any stated margin, and it's otherwise too close to tell if one is within that margin. Signs are counted likewise. A percentage is null where the mean size is within the margin. Agreement between methods doesn't show that they're right.", "quantities": [{"quantity": "the threshold at 0 K of dissociative attachment, with the electron on what is lost, in eV", "methods_and_checks": ["A threshold is the least energy that an electron has to bring for the parts at rest, with no barrier or resonance calculated, and a negative one means that the step gives out energy. Single points in PySCF, in a triple-zeta basis with diffuse functions (quadruple zeta for CCSD(T)), on ωB97X-D3(BJ) structures, with a shared spin–orbit shift and, unless the value is vertical, zero-point energy. A member may never have been made. Each ion has the lowest form that any start reached. Other isomers weren't searched for, and may lie lower. Thresholds of attachment aren't checked against measurements."], "members": [{"member": "e⁻ + HfMeCl → HfMe + Cl⁻", "note": "In the reference determinant of CCSD(T), HfMeCl is a mixture of spins (⟨S²⟩ is 0.49, against 0.00 for a pure singlet), which makes CCSD(T) less sure.", "ωB97M-V": 1.59, "PBE0-D3(BJ)": 1.68, "r²SCAN-D4": 1.75, "B2GP-PLYP-D3(BJ)": 1.7, "CCSD(T)": 1.61}, {"member": "e⁻ + HfMeCl2 → HfMeCl + Cl⁻", "note": "In the reference determinant of CCSD(T), HfMeCl is a mixture of spins (⟨S²⟩ is 0.49, against 0.00 for a pure singlet), which makes CCSD(T) less sure.", "ωB97M-V": 1.63, "PBE0-D3(BJ)": 1.81, "r²SCAN-D4": 1.92, "B2GP-PLYP-D3(BJ)": 1.79, "CCSD(T)": 1.68}, {"member": "e⁻ + HfMeCl3 → HfMeCl2 + Cl⁻", "ωB97M-V": 1.84, "PBE0-D3(BJ)": 1.84, "r²SCAN-D4": 1.86, "B2GP-PLYP-D3(BJ)": 1.95, "CCSD(T)": 1.88}], "agreement": {"margin": 0.05, "all methods": {"on_each_member's_sign": {"agree": 3, "disagree": 0}, "on_each_pair's_order": {"agree": 1, "disagree": 1, "too_close_to_tell": 1}}, "PBE0-D3(BJ) against ωB97M-V": {"on_each_member's_sign": {"agree": 3, "disagree": 0}, "on_each_pair's_order": {"agree": 1, "disagree": 0, "too_close_to_tell": 2}, "mean_difference": 0.09, "mean_absolute_difference_as_percent_of_the_mean_size": 5.3, "mean_absolute_difference_in_changes_between_members_as_percent_of_their_mean_size": 72.0}, "r²SCAN-D4 against ωB97M-V": {"on_each_member's_sign": {"agree": 3, "disagree": 0}, "on_each_pair's_order": {"agree": 1, "disagree": 1, "too_close_to_tell": 1}, "mean_difference": 0.157, "mean_absolute_difference_as_percent_of_the_mean_size": 9.3, "mean_absolute_difference_in_changes_between_members_as_percent_of_their_mean_size": 108.0}, "B2GP-PLYP-D3(BJ) against ωB97M-V": {"on_each_member's_sign": {"agree": 3, "disagree": 0}, "on_each_pair's_order": {"agree": 2, "disagree": 0, "too_close_to_tell": 1}, "mean_difference": 0.127, "mean_absolute_difference_as_percent_of_the_mean_size": 7.5, "mean_absolute_difference_in_changes_between_members_as_percent_of_their_mean_size": 20.0}, "CCSD(T) against ωB97M-V": {"on_each_member's_sign": {"agree": 3, "disagree": 0}, "on_each_pair's_order": {"agree": 2, "disagree": 0, "too_close_to_tell": 1}, "mean_difference": 0.0367, "mean_absolute_difference_as_percent_of_the_mean_size": 2.2, "mean_absolute_difference_in_changes_between_members_as_percent_of_their_mean_size": 12.0}}}, {"quantity": "the threshold at 0 K of dissociative ionisation, in eV", "methods_and_checks": ["A threshold is the least energy that an electron has to bring for the parts at rest, with no barrier or resonance calculated, and a negative one means that the step gives out energy. Single points in PySCF, in a triple-zeta basis with diffuse functions (quadruple zeta for CCSD(T)), on ωB97X-D3(BJ) structures, with a shared spin–orbit shift and, unless the value is vertical, zero-point energy. A member may never have been made. Each ion has the lowest form that any start reached. Other isomers weren't searched for, and may lie lower. The check that follows covers only the members that are marked as within it. On 16 measured thresholds of dissociative ionisation (of halomethanes, three hydrides and three carbonyls), ωB97M-V is off by a mean of 0.25 eV (2.1%), which passes the limit of 3% that was set beforehand, as do its trends."], "members": [{"member": "e⁻ + HfMeCl → HfMe⁺ + Cl + 2 e⁻", "note": "In the reference determinant of CCSD(T), HfMeCl is a mixture of spins (⟨S²⟩ is 0.49, against 0.00 for a pure singlet), which makes CCSD(T) less sure. In ωB97M-V, HfMe⁺ is a mixture of spins (⟨S²⟩ is 0.33, against 0.00 for a pure singlet), and no energy is corrected for that.", "ωB97M-V": 11.55, "PBE0-D3(BJ)": 11.54, "r²SCAN-D4": 11.62, "B2GP-PLYP-D3(BJ)": 11.59, "CCSD(T)": 11.6}, {"member": "e⁻ + HfMeCl2 → HfMeCl⁺ + Cl + 2 e⁻", "ωB97M-V": 12.21, "PBE0-D3(BJ)": 12.12, "r²SCAN-D4": 12.23, "B2GP-PLYP-D3(BJ)": 12.16, "CCSD(T)": 12.23}, {"member": "e⁻ + HfMeCl3 → HfMeCl2⁺ + Cl + 2 e⁻", "ωB97M-V": 12.68, "PBE0-D3(BJ)": 12.58, "r²SCAN-D4": 12.67, "B2GP-PLYP-D3(BJ)": 12.69, "CCSD(T)": 12.69}], "agreement": {"margin": 0.05, "all methods": {"on_each_member's_sign": {"agree": 3, "disagree": 0}, "on_each_pair's_order": {"agree": 3, "disagree": 0}}, "PBE0-D3(BJ) against ωB97M-V": {"on_each_member's_sign": {"agree": 3, "disagree": 0}, "on_each_pair's_order": {"agree": 3, "disagree": 0}, "mean_difference": -0.0667, "mean_absolute_difference_as_percent_of_the_mean_size": 0.5, "mean_absolute_difference_in_changes_between_members_as_percent_of_their_mean_size": 8.0}, "r²SCAN-D4 against ωB97M-V": {"on_each_member's_sign": {"agree": 3, "disagree": 0}, "on_each_pair's_order": {"agree": 3, "disagree": 0}, "mean_difference": 0.0267, "mean_absolute_difference_as_percent_of_the_mean_size": 0.3, "mean_absolute_difference_in_changes_between_members_as_percent_of_their_mean_size": 7.1}, "B2GP-PLYP-D3(BJ) against ωB97M-V": {"on_each_member's_sign": {"agree": 3, "disagree": 0}, "on_each_pair's_order": {"agree": 3, "disagree": 0}, "mean_difference": 0.0, "mean_absolute_difference_as_percent_of_the_mean_size": 0.3, "mean_absolute_difference_in_changes_between_members_as_percent_of_their_mean_size": 8.0}, "CCSD(T) against ωB97M-V": {"on_each_member's_sign": {"agree": 3, "disagree": 0}, "on_each_pair's_order": {"agree": 3, "disagree": 0}, "mean_difference": 0.0267, "mean_absolute_difference_as_percent_of_the_mean_size": 0.2, "mean_absolute_difference_in_changes_between_members_as_percent_of_their_mean_size": 3.5}}}, {"quantity": "the threshold at 0 K of dissociative attachment, with the electron on what remains, in eV", "methods_and_checks": ["A threshold is the least energy that an electron has to bring for the parts at rest, with no barrier or resonance calculated, and a negative one means that the step gives out energy. Single points in PySCF, in a triple-zeta basis with diffuse functions (quadruple zeta for CCSD(T)), on ωB97X-D3(BJ) structures, with a shared spin–orbit shift and, unless the value is vertical, zero-point energy. A member may never have been made. Each ion has the lowest form that any start reached. Other isomers weren't searched for, and may lie lower. Thresholds of attachment aren't checked against measurements."], "members": [{"member": "e⁻ + HfMeCl → HfMe⁻ + Cl", "note": "In the reference determinant of CCSD(T), HfMeCl is a mixture of spins (⟨S²⟩ is 0.49, against 0.00 for a pure singlet), which makes CCSD(T) less sure.", "ωB97M-V": 5.2, "PBE0-D3(BJ)": 4.99, "r²SCAN-D4": 5.02, "B2GP-PLYP-D3(BJ)": 5.18, "CCSD(T)": 5.02}, {"member": "e⁻ + HfMeCl2 → HfMeCl⁻ + Cl", "ωB97M-V": 4.42, "PBE0-D3(BJ)": 4.52, "r²SCAN-D4": 4.7, "B2GP-PLYP-D3(BJ)": 4.46, "CCSD(T)": 4.31}, {"member": "e⁻ + HfMeCl3 → HfMeCl2⁻ + Cl", "ωB97M-V": 4.39, "PBE0-D3(BJ)": 4.44, "r²SCAN-D4": 4.58, "B2GP-PLYP-D3(BJ)": 4.39, "CCSD(T)": 4.21}], "agreement": {"margin": 0.05, "all methods": {"on_each_member's_sign": {"agree": 3, "disagree": 0}, "on_each_pair's_order": {"agree": 2, "disagree": 0, "too_close_to_tell": 1}}, "PBE0-D3(BJ) against ωB97M-V": {"on_each_member's_sign": {"agree": 3, "disagree": 0}, "on_each_pair's_order": {"agree": 2, "disagree": 0, "too_close_to_tell": 1}, "mean_difference": -0.02, "mean_absolute_difference_as_percent_of_the_mean_size": 2.6, "mean_absolute_difference_in_changes_between_members_as_percent_of_their_mean_size": 38.3}, "r²SCAN-D4 against ωB97M-V": {"on_each_member's_sign": {"agree": 3, "disagree": 0}, "on_each_pair's_order": {"agree": 2, "disagree": 0, "too_close_to_tell": 1}, "mean_difference": 0.0967, "mean_absolute_difference_as_percent_of_the_mean_size": 4.6, "mean_absolute_difference_in_changes_between_members_as_percent_of_their_mean_size": 56.8}, "B2GP-PLYP-D3(BJ) against ωB97M-V": {"on_each_member's_sign": {"agree": 3, "disagree": 0}, "on_each_pair's_order": {"agree": 2, "disagree": 0, "too_close_to_tell": 1}, "mean_difference": 0.00667, "mean_absolute_difference_as_percent_of_the_mean_size": 0.4, "mean_absolute_difference_in_changes_between_members_as_percent_of_their_mean_size": 7.4}, "CCSD(T) against ωB97M-V": {"on_each_member's_sign": {"agree": 3, "disagree": 0}, "on_each_pair's_order": {"agree": 2, "disagree": 0, "too_close_to_tell": 1}, "mean_difference": -0.157, "mean_absolute_difference_as_percent_of_the_mean_size": 3.4, "mean_absolute_difference_in_changes_between_members_as_percent_of_their_mean_size": 8.6}}}]}